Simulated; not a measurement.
{"material": "amorphous Ti₀.₇Al₀.₃O₁.₁₃N₀.₄₈ on GaN", "family": "amorphous insulators on GaN and silicon carbide", "design": {"channel": "GaN", "host": "Ti", "guest": "Al", "share": 0.3, "nitrogen": 0.3}, "what": "one periodic stack of amorphous Ti₀.₇Al₀.₃O₁.₁₃N₀.₄₈ and GaN(0001), with two interfaces", "formula": "Al14Ga120Ti32H18N144O58", "method": "Quenched from the melt with the learned potential PET-MAD, and partly relaxed in r²SCAN with the channel's inner planes held. The barriers use this stack's line-up, HSE06 edges for the channel, and dielectric-dependent PBE0 edges for the vibrating glass. The channel is two mirrored halves, whose backs are capped with hydrogen and face each other across a gap.", "check_against_measurements": {"summary": "Barriers for holes were compared with 18 photoemission values from three groups, mostly of simple oxides on GaN. A change of insulator within one group's values was 0.63 eV off, against 1.03 eV for predicting no change, but among the metal oxides alone it was hardly better than predicting no change. Barriers for electrons failed the same check (1.6 eV off, no better than no change), and oxynitrides, the interface's own dipole and the other properties are unchecked.", "properties": {"barrier for holes": {"bar": "missed, with an error in a change of 0.63 eV, where 0.5 was allowed and predicting no change gives 1.03", "least_change_taken_as_resolved": "0.65 eV"}}, "failed": {"barrier for electrons": "an error in a change of 1.63 eV, against a bar of 0.50 and 1.60 for predicting no change"}}, "known_limit": "Against 12 measured cases on GaN and SiC, ten of this method's conduction edges were within about 0.8 eV, as often high as low. MgO's was about 3 eV too low, and that of an oxide of Al and Ti 1.5 eV too high. So a change in the barrier for electrons between insulators was no better than predicting none.", "caveats": ["By our own rule, a cell is partly crystallised if its cations' strongest Bragg peak is over half a perfect crystal's. Glassy ones have 0.15 to 0.4 of it, and some lie between.", "The hybrid's gaps of these glasses can miss those of real films by about 2 eV either way. Silica's is 9.9 eV against a measured 8.9 (Afanas'ev and Stesmans, 2000), and MgO's barriers on GaN are 2.3 eV for holes and 0.1 for electrons, against a measured 1.2 and 2.8 (Supardan and colleagues, 2019)."], "why_null": "On GaN, this method put the conduction edge about 3 eV too low for MgO, and 1.5 eV too high for an oxide of Al and Ti, so it gives no barrier for electrons for insulators like those.", "against_photoemission": "This very pair wasn't compared. In the check's TiO₂ on GaN, the insulator's conduction edge over the channel's valence edge is 0.53 eV above one group's measured value, and the barrier for holes is 0.34 eV above one group's measured value. Nitrogen moves the valence edge, and this design may miss by another amount.", "quench_ps": 13.8, "partly_crystallised": false, "strongest_bragg_peak_of_the_cations": 0.325, "barriers_ev": {"electrons": null, "holes": 0.051}, "r2scan_gap_at_one_k_point_ev": 1.363, "largest_force_left_ev_angstrom": 0.066, "structure_from_learned_potential": {"lattice_angstrom": [[9.567, 5.524, 0.0], [-9.567, 5.524, 0.0], [0.0, 0.0, 45.505]], "sites_fractional": [["Ga", 0.997, 0.4956, 0.6188], ["Ga", 0.1641, 0.8285, 0.6162], ["Ga", 0.9961, 0.9971, 0.6161], ["Ga", 0.1626, 0.3267, 0.6182], ["Ga", 0.331, 0.6655, 0.6152], ["Ga", 0.3363, 0.1697, 0.6162], ["Ga", 0.502, 0.5017, 0.6165], ["Ga", 0.6648, 0.8305, 0.6156], ["Ga", 0.5006, 0.999, 0.6145], ["Ga", 0.6662, 0.3341, 0.6176], ["Ga", 0.8348, 0.6661, 0.6175], ["Ga", 0.8312, 0.1642, 0.6146], ["N", 0.1615, 0.6612, 0.602], ["N", 0.3315, 0.9991, 0.6033], ["N", 0.1651, 0.1632, 0.6029], ["N", 0.3306, 0.4953, 0.6039], ["N", 0.4999, 0.8311, 0.6011], ["N", 0.5024, 0.3353, 0.6022], ["N", 0.6684, 0.6663, 0.6023], ["N", 0.8308, 0.9963, 0.6016], ["N", 0.6661, 0.1693, 0.6023], ["N", 0.8333, 0.4991, 0.603], ["N", 0.9989, 0.8323, 0.6024], ["N", 0.0006, 0.3324, 0.6028], ["Ga", 0.1653, 0.6654, 0.5595], ["Ga", 0.3326, 0.9998, 0.5597], ["Ga", 0.1663, 0.1664, 0.5598], ["Ga", 0.3328, 0.4989, 0.5601], ["Ga", 0.5003, 0.8329, 0.5588], ["Ga", 0.5011, 0.3339, 0.5595], ["Ga", 0.6673, 0.6667, 0.5595], ["Ga", 0.833, 0.9992, 0.5591], ["Ga", 0.6669, 0.1679, 0.5593], ["Ga", 0.8337, 0.4999, 0.5601], ["Ga", 0.9995, 0.8329, 0.5596], ["Ga", 0.0009, 0.3343, 0.5599], ["N", 0.0, 0.5, 0.5454], ["N", 0.1667, 0.8333, 0.5454], ["N", 0.0, 0.0, 0.5454], ["N", 0.1667, 0.3333, 0.5454], ["N", 0.3333, 0.6667, 0.5454], ["N", 0.3333, 0.1667, 0.5454], ["N", 0.5, 0.5, 0.5454], ["N", 0.6667, 0.8333, 0.5454], ["N", 0.5, 0.0, 0.5454], ["N", 0.6667, 0.3333, 0.5454], ["N", 0.8333, 0.6667, 0.5454], ["N", 0.8333, 0.1667, 0.5454], ["Ga", 0.0, 0.5, 0.5024], ["Ga", 0.1667, 0.8333, 0.5024], ["Ga", 0.0, 0.0, 0.5024], ["Ga", 0.1667, 0.3333, 0.5024], ["Ga", 0.3333, 0.6667, 0.5024], ["Ga", 0.3333, 0.1667, 0.5024], ["Ga", 0.5, 0.5, 0.5024], ["Ga", 0.6667, 0.8333, 0.5024], ["Ga", 0.5, 0.0, 0.5024], ["Ga", 0.6667, 0.3333, 0.5024], ["Ga", 0.8333, 0.6667, 0.5024], ["Ga", 0.8333, 0.1667, 0.5024], ["N", 0.1667, 0.6667, 0.4884], ["N", 0.3333, 1.0, 0.4884], ["N", 0.1667, 0.1667, 0.4884], ["N", 0.3333, 0.5, 0.4884], ["N", 0.5, 0.8333, 0.4884], ["N", 0.5, 0.3333, 0.4884], ["N", 0.6667, 0.6667, 0.4884], ["N", 0.8333, 1.0, 0.4884], ["N", 0.6667, 0.1667, 0.4884], ["N", 0.8333, 0.5, 0.4884], ["N", 0.0, 0.8333, 0.4884], ["N", 1.0, 0.3333, 0.4884], ["Ga", 0.1667, 0.6667, 0.4454], ["Ga", 0.3333, 1.0, 0.4454], ["Ga", 0.1667, 0.1667, 0.4454], ["Ga", 0.3333, 0.5, 0.4454], ["Ga", 0.5, 0.8333, 0.4454], ["Ga", 0.5, 0.3333, 0.4454], ["Ga", 0.6667, 0.6667, 0.4454], ["Ga", 0.8333, 1.0, 0.4454], ["Ga", 0.6667, 0.1667, 0.4454], ["Ga", 0.8333, 0.5, 0.4454], ["Ga", 0.0, 0.8333, 0.4454], ["Ga", 1.0, 0.3333, 0.4454], ["N", 0.0, 0.5, 0.4313], ["N", 0.1667, 0.8333, 0.4313], ["N", 0.0, 0.0, 0.4313], ["N", 0.1667, 0.3333, 0.4313], ["N", 0.3333, 0.6667, 0.4313], ["N", 0.3333, 0.1667, 0.4313], ["N", 0.5, 0.5, 0.4313], ["N", 0.6667, 0.8333, 0.4313], ["N", 0.5, 0.0, 0.4313], ["N", 0.6667, 0.3333, 0.4313], ["N", 0.8333, 0.6667, 0.4313], ["N", 0.8333, 0.1667, 0.4313], ["Ga", 0.0, 0.5, 0.3883], ["Ga", 0.1667, 0.8333, 0.3883], ["Ga", 0.0, 0.0, 0.3883], ["Ga", 0.1667, 0.3333, 0.3883], ["Ga", 0.3333, 0.6667, 0.3883], ["Ga", 0.3333, 0.1667, 0.3883], ["Ga", 0.5, 0.5, 0.3883], ["Ga", 0.6667, 0.8333, 0.3883], ["Ga", 0.5, 0.0, 0.3883], ["Ga", 0.6667, 0.3333, 0.3883], ["Ga", 0.8333, 0.6667, 0.3883], ["Ga", 0.8333, 0.1667, 0.3883], ["N", 0.1667, 0.6667, 0.3742], ["N", 0.3333, 1.0, 0.3742], ["N", 0.1667, 0.1667, 0.3742], ["N", 0.3333, 0.5, 0.3742], ["N", 0.5, 0.8333, 0.3742], ["N", 0.5, 0.3333, 0.3742], ["N", 0.6667, 0.6667, 0.3742], ["N", 0.8333, 1.0, 0.3742], ["N", 0.6667, 0.1667, 0.3742], ["N", 0.8333, 0.5, 0.3742], ["N", 0.0, 0.8333, 0.3742], ["N", 1.0, 0.3333, 0.3742], ["H", 0.3333, 1.0, 0.3518], ["H", 0.1667, 0.1667, 0.3518], ["H", 0.3333, 0.5, 0.3518], ["H", 0.5, 0.8333, 0.3518], ["H", 0.6667, 0.6667, 0.3518], ["H", 0.6667, 0.1667, 0.3518], ["H", 0.8333, 0.5, 0.3518], ["H", 0.0, 0.8333, 0.3518], ["H", 1.0, 0.3333, 0.3518], ["Ga", 0.0005, 0.507, 0.9982], ["Ga", 0.1633, 0.8386, 0.9979], ["Ga", 0.0024, 0.0067, 0.9998], ["Ga", 0.1698, 0.3402, 0.0022], ["Ga", 0.3374, 0.6717, 0.9988], ["Ga", 0.3319, 0.1712, 0.0011], ["Ga", 0.501, 0.5024, 0.0013], ["Ga", 0.6722, 0.8396, 0.9996], ["Ga", 0.5007, 0.0059, 0.0016], ["Ga", 0.6696, 0.338, 0.9993], ["Ga", 0.8312, 0.6696, 0.0012], ["Ga", 0.8365, 0.1763, 0.9997], ["N", 0.1693, 0.6731, 0.0119], ["N", 0.3308, 0.0009, 0.0139], ["N", 0.1674, 0.1714, 0.0153], ["N", 0.3375, 0.507, 0.0151], ["N", 0.5044, 0.8394, 0.0134], ["N", 0.5022, 0.3362, 0.0142], ["N", 0.6653, 0.6716, 0.0143], ["N", 0.8349, 0.0075, 0.0136], ["N", 0.6684, 0.1714, 0.0141], ["N", 0.8339, 0.5034, 0.0144], ["N", 0.9986, 0.8378, 0.0142], ["N", 0.0019, 0.3424, 0.0143], ["Ga", 0.1669, 0.6674, 0.056], ["Ga", 0.3322, 0.9993, 0.057], ["Ga", 0.1666, 0.1669, 0.0576], ["Ga", 0.3341, 0.5012, 0.0575], ["Ga", 0.5007, 0.8337, 0.0568], ["Ga", 0.5007, 0.3335, 0.0571], ["Ga", 0.6666, 0.6675, 0.0573], ["Ga", 0.8338, 0.0012, 0.0568], ["Ga", 0.6675, 0.1676, 0.0571], ["Ga", 0.8337, 0.5, 0.057], ["Ga", 0.0004, 0.8342, 0.0569], ["Ga", 1.0, 0.3349, 0.0571], ["N", 0.0, 0.5, 0.0711], ["N", 0.1667, 0.8333, 0.0711], ["N", 0.0, 0.0, 0.0711], ["N", 0.1667, 0.3333, 0.0711], ["N", 0.3333, 0.6667, 0.0711], ["N", 0.3333, 0.1667, 0.0711], ["N", 0.5, 0.5, 0.0711], ["N", 0.6667, 0.8333, 0.0711], ["N", 0.5, 0.0, 0.0711], ["N", 0.6667, 0.3333, 0.0711], ["N", 0.8333, 0.6667, 0.0711], ["N", 0.8333, 0.1667, 0.0711], ["Ga", 0.0, 0.5, 0.1141], ["Ga", 0.1667, 0.8333, 0.1141], ["Ga", 0.0, 0.0, 0.1141], ["Ga", 0.1667, 0.3333, 0.1141], ["Ga", 0.3333, 0.6667, 0.1141], ["Ga", 0.3333, 0.1667, 0.1141], ["Ga", 0.5, 0.5, 0.1141], ["Ga", 0.6667, 0.8333, 0.1141], ["Ga", 0.5, 0.0, 0.1141], ["Ga", 0.6667, 0.3333, 0.1141], ["Ga", 0.8333, 0.6667, 0.1141], ["Ga", 0.8333, 0.1667, 0.1141], ["N", 0.1667, 0.6667, 0.1282], ["N", 0.3333, 1.0, 0.1282], ["N", 0.1667, 0.1667, 0.1282], ["N", 0.3333, 0.5, 0.1282], ["N", 0.5, 0.8333, 0.1282], ["N", 0.5, 0.3333, 0.1282], ["N", 0.6667, 0.6667, 0.1282], ["N", 0.8333, 1.0, 0.1282], ["N", 0.6667, 0.1667, 0.1282], ["N", 0.8333, 0.5, 0.1282], ["N", 0.0, 0.8333, 0.1282], ["N", 1.0, 0.3333, 0.1282], ["Ga", 0.1667, 0.6667, 0.1712], ["Ga", 0.3333, 1.0, 0.1712], ["Ga", 0.1667, 0.1667, 0.1712], ["Ga", 0.3333, 0.5, 0.1712], ["Ga", 0.5, 0.8333, 0.1712], ["Ga", 0.5, 0.3333, 0.1712], ["Ga", 0.6667, 0.6667, 0.1712], ["Ga", 0.8333, 1.0, 0.1712], ["Ga", 0.6667, 0.1667, 0.1712], ["Ga", 0.8333, 0.5, 0.1712], ["Ga", 0.0, 0.8333, 0.1712], ["Ga", 1.0, 0.3333, 0.1712], ["N", 0.0, 0.5, 0.1853], ["N", 0.1667, 0.8333, 0.1853], ["N", 0.0, 0.0, 0.1853], ["N", 0.1667, 0.3333, 0.1853], ["N", 0.3333, 0.6667, 0.1853], ["N", 0.3333, 0.1667, 0.1853], ["N", 0.5, 0.5, 0.1853], ["N", 0.6667, 0.8333, 0.1853], ["N", 0.5, 0.0, 0.1853], ["N", 0.6667, 0.3333, 0.1853], ["N", 0.8333, 0.6667, 0.1853], ["N", 0.8333, 0.1667, 0.1853], ["Ga", 0.0, 0.5, 0.2283], ["Ga", 0.1667, 0.8333, 0.2283], ["Ga", 0.0, 0.0, 0.2283], ["Ga", 0.1667, 0.3333, 0.2283], ["Ga", 0.3333, 0.6667, 0.2283], ["Ga", 0.3333, 0.1667, 0.2283], ["Ga", 0.5, 0.5, 0.2283], ["Ga", 0.6667, 0.8333, 0.2283], ["Ga", 0.5, 0.0, 0.2283], ["Ga", 0.6667, 0.3333, 0.2283], ["Ga", 0.8333, 0.6667, 0.2283], ["Ga", 0.8333, 0.1667, 0.2283], ["N", 0.1667, 0.6667, 0.2424], ["N", 0.3333, 1.0, 0.2424], ["N", 0.1667, 0.1667, 0.2424], ["N", 0.3333, 0.5, 0.2424], ["N", 0.5, 0.8333, 0.2424], ["N", 0.5, 0.3333, 0.2424], ["N", 0.6667, 0.6667, 0.2424], ["N", 0.8333, 1.0, 0.2424], ["N", 0.6667, 0.1667, 0.2424], ["N", 0.8333, 0.5, 0.2424], ["N", 0.0, 0.8333, 0.2424], ["N", 1.0, 0.3333, 0.2424], ["H", 0.3333, 1.0, 0.2648], ["H", 0.1667, 0.1667, 0.2648], ["H", 0.3333, 0.5, 0.2648], ["H", 0.5, 0.8333, 0.2648], ["H", 0.6667, 0.6667, 0.2648], ["H", 0.6667, 0.1667, 0.2648], ["H", 0.8333, 0.5, 0.2648], ["H", 0.0, 0.8333, 0.2648], ["H", 1.0, 0.3333, 0.2648], ["O", 0.8015, 0.0802, 0.8159], ["O", 0.3348, 0.0236, 0.9142], ["O", 0.5451, 0.595, 0.7592], ["Ti", 0.6297, 0.4183, 0.8141], ["N", 0.3331, 0.3445, 0.7032], ["O", 0.3968, 0.7251, 0.7676], ["O", 0.4214, 0.2119, 0.8346], ["O", 0.9789, 0.9842, 0.6576], ["N", 0.5177, 0.9831, 0.7471], ["Ti", 0.9703, 0.0659, 0.8122], ["N", 0.1835, 0.3589, 0.961], ["O", 0.9754, 0.5245, 0.9573], ["Al", 0.3164, 0.2815, 0.8216], ["Ti", 0.8296, 0.0191, 0.68], ["O", 0.6866, 0.8599, 0.9567], ["O", 0.8439, 0.842, 0.7054], ["O", 0.0482, 0.7218, 0.7071], ["N", 0.7445, 0.247, 0.8994], ["Ti", 0.6958, 0.6762, 0.6809], ["Ti", 0.1651, 0.3105, 0.8862], ["O", 0.0539, 0.811, 0.8055], ["Al", 0.026, 0.3437, 0.6804], ["N", 0.6685, 0.325, 0.9569], ["O", 0.7021, 0.9015, 0.7589], ["O", 0.7576, 0.5912, 0.8096], ["O", 0.6224, 0.3802, 0.7668], ["O", 0.7742, 0.7525, 0.8616], ["Ti", 0.4734, 0.1577, 0.9403], ["Ti", 0.4926, 0.8488, 0.6748], ["Ti", 0.5551, 0.187, 0.7535], ["O", 0.6696, 0.2517, 0.8149], ["N", 0.647, 0.5205, 0.7059], ["N", 0.0678, 0.9759, 0.753], ["O", 0.336, 0.8448, 0.6998], ["Ti", 0.4901, 0.3745, 0.6832], ["Ti", 0.1712, 0.0342, 0.9343], ["N", 0.8474, 0.8801, 0.7965], ["Al", 0.3047, 0.4886, 0.7157], ["O", 0.1633, 0.5017, 0.6993], ["O", 0.4584, 0.1611, 0.7202], ["Al", 0.6547, 0.5331, 0.7468], ["O", 0.9949, 0.2712, 0.8584], ["O", 0.4512, 0.6679, 0.7099], ["Ti", 0.4763, 0.0819, 0.8228], ["O", 0.5039, 0.0068, 0.9597], ["Al", 0.8457, 0.9137, 0.9349], ["Ti", 0.8236, 0.4897, 0.6779], ["O", 0.8389, 0.5317, 0.9128], ["Ti", 0.3921, 0.8853, 0.7759], ["N", 0.664, 0.9566, 0.7051], ["Al", 0.6781, 0.91, 0.8002], ["O", 0.6572, 0.8233, 0.6576], ["O", 0.942, 0.8397, 0.9129], ["Ti", 0.6505, 0.499, 0.9365], ["Ti", 0.1326, 0.7355, 0.8399], ["O", 0.955, 0.6821, 0.8554], ["Ti", 0.5142, 0.8533, 0.9429], ["O", 0.4179, 0.1107, 0.7819], ["Ti", 0.878, 0.8697, 0.754], ["Ti", 0.0282, 0.8653, 0.6821], ["N", 0.6745, 0.4314, 0.8572], ["Ti", 0.4499, 0.595, 0.7921], ["O", 0.8355, 0.1469, 0.6543], ["O", 0.7535, 0.2177, 0.7605], ["O", 0.3011, 0.4717, 0.9036], ["Al", 0.1258, 0.4601, 0.7742], ["O", 0.4662, 0.4388, 0.8091], ["O", 0.1988, 0.3913, 0.7487], ["Ti", 0.9575, 0.6841, 0.9395], ["Al", 0.1148, 0.4105, 0.832], ["N", 0.1537, 0.1689, 0.911], ["Al", 0.2117, 0.1927, 0.679], ["O", 0.6454, 0.5904, 0.9059], ["O", 0.2339, 0.3408, 0.8468], ["N", 0.178, 0.0195, 0.6969], ["O", 0.4773, 0.8668, 0.9063], ["O", 0.1217, 0.8373, 0.9571], ["Ti", 0.5411, 0.8263, 0.7349], ["N", 0.8453, 0.0182, 0.9025], ["O", 0.2528, 0.4991, 0.8023], ["Ti", 0.1183, 0.1795, 0.7551], ["O", 0.8515, 0.4568, 0.7177], ["Ti", 0.8888, 0.7836, 0.8259], ["N", 0.9796, 0.4759, 0.6613], ["N", 0.8051, 0.6542, 0.9597], ["N", 0.9926, 0.9799, 0.8443], ["O", 0.3527, 0.2185, 0.6555], ["O", 0.5472, 0.9694, 0.8045], ["Ti", 0.7802, 0.5949, 0.8772], ["Al", 0.8065, 0.229, 0.7987], ["Ti", 0.9637, 0.6113, 0.7385], ["O", 0.8379, 0.6746, 0.7523], ["O", 0.5278, 0.5241, 0.6574], ["N", 0.0044, 0.0267, 0.9583], ["O", 0.0719, 0.5741, 0.7616], ["Al", 0.8694, 0.187, 0.888], ["O", 0.125, 0.5727, 0.8399], ["Al", 0.8999, 0.9164, 0.8795], ["O", 0.016, 0.3135, 0.9111], ["Ti", 0.1838, 0.9724, 0.7841], ["O", 0.2986, 0.9087, 0.8145], ["N", 0.8326, 0.6608, 0.6601], ["Ti", 0.7973, 0.1016, 0.7372], ["Ti", 0.3392, 0.5025, 0.9423], ["O", 0.8663, 0.2181, 0.9589], ["O", 0.2307, 0.816, 0.8718], ["N", 0.3273, 0.1521, 0.9596], ["Ti", 0.606, 0.2625, 0.8783], ["O", 0.1328, 0.8006, 0.6563], ["N", 0.9417, 0.1186, 0.7641], ["Ti", 0.1882, 0.6773, 0.6792], ["O", 0.1327, 0.2872, 0.6593], ["O", 0.4975, 0.4909, 0.9591], ["Al", 0.3827, 0.9336, 0.8884], ["O", 0.5271, 0.3006, 0.9102], ["Ti", 0.8286, 0.348, 0.9362], ["Al", 0.3085, 0.9811, 0.7163], ["O", 0.2457, 0.8974, 0.7531], ["N", 0.3297, 0.6957, 0.6557], ["O", 0.5186, 0.993, 0.6544], ["N", 0.9324, 0.179, 0.7065], ["N", 0.3755, 0.6798, 0.9574], ["O", 0.991, 0.3475, 0.8006], ["N", 0.1792, 0.1577, 0.7949], ["Ti", 0.0366, 0.2078, 0.9414], ["O", 0.5639, 0.7388, 0.8134], ["O", 0.5039, 0.0663, 0.8639], ["O", 0.665, 0.353, 0.6593]]}, "structure_after_r2scan": {"lattice_angstrom": [[9.567, 5.524, 0.0], [-9.567, 5.524, 0.0], [0.0, 0.0, 45.505]], "sites_fractional": [["Ga", 0.9942, 0.4942, 0.6178], ["Ga", 0.1618, 0.8261, 0.6163], ["Ga", 0.9986, 0.9979, 0.6164], ["Ga", 0.161, 0.3252, 0.6179], ["Ga", 0.329, 0.6633, 0.6162], ["Ga", 0.335, 0.1674, 0.6156], ["Ga", 0.4993, 0.4989, 0.6162], ["Ga", 0.6636, 0.8282, 0.6156], ["Ga", 0.5, 0.9963, 0.6157], ["Ga", 0.664, 0.3314, 0.6171], ["Ga", 0.8322, 0.6632, 0.6168], ["Ga", 0.8312, 0.1629, 0.6163], ["N", 0.161, 0.6604, 0.6019], ["N", 0.331, 0.9965, 0.6036], ["N", 0.1653, 0.163, 0.6022], ["N", 0.329, 0.4941, 0.6037], ["N", 0.4979, 0.8286, 0.6016], ["N", 0.5007, 0.3333, 0.602], ["N", 0.6659, 0.6635, 0.602], ["N", 0.8313, 0.996, 0.6024], ["N", 0.6653, 0.166, 0.6028], ["N", 0.8304, 0.4965, 0.6024], ["N", 0.9974, 0.8313, 0.6025], ["N", 0.9986, 0.3305, 0.6026], ["Ga", 0.1655, 0.6654, 0.5596], ["Ga", 0.3328, 0.9993, 0.5599], ["Ga", 0.1662, 0.1665, 0.5596], ["Ga", 0.3324, 0.4989, 0.5602], ["Ga", 0.4998, 0.8325, 0.5592], ["Ga", 0.5008, 0.3338, 0.5594], ["Ga", 0.667, 0.6663, 0.5594], ["Ga", 0.8333, 0.9995, 0.5596], ["Ga", 0.6669, 0.1672, 0.5598], ["Ga", 0.8333, 0.4997, 0.5598], ["Ga", 0.9994, 0.8331, 0.5597], ["Ga", 0.0004, 0.3337, 0.5599], ["N", 0.0, 0.5, 0.5454], ["N", 0.1667, 0.8333, 0.5454], ["N", 0.0, 0.0, 0.5454], ["N", 0.1667, 0.3333, 0.5454], ["N", 0.3333, 0.6667, 0.5454], ["N", 0.3333, 0.1667, 0.5454], ["N", 0.5, 0.5, 0.5454], ["N", 0.6667, 0.8333, 0.5454], ["N", 0.5, 0.0, 0.5454], ["N", 0.6667, 0.3333, 0.5454], ["N", 0.8333, 0.6667, 0.5454], ["N", 0.8333, 0.1667, 0.5454], ["Ga", 0.0, 0.5, 0.5024], ["Ga", 0.1667, 0.8333, 0.5024], ["Ga", 0.0, 0.0, 0.5024], ["Ga", 0.1667, 0.3333, 0.5024], ["Ga", 0.3333, 0.6667, 0.5024], ["Ga", 0.3333, 0.1667, 0.5024], ["Ga", 0.5, 0.5, 0.5024], ["Ga", 0.6667, 0.8333, 0.5024], ["Ga", 0.5, 0.0, 0.5024], ["Ga", 0.6667, 0.3333, 0.5024], ["Ga", 0.8333, 0.6667, 0.5024], ["Ga", 0.8333, 0.1667, 0.5024], ["N", 0.1667, 0.6667, 0.4884], ["N", 0.3333, 1.0, 0.4884], ["N", 0.1667, 0.1667, 0.4884], ["N", 0.3333, 0.5, 0.4884], ["N", 0.5, 0.8333, 0.4884], ["N", 0.5, 0.3333, 0.4884], ["N", 0.6667, 0.6667, 0.4884], ["N", 0.8333, 1.0, 0.4884], ["N", 0.6667, 0.1667, 0.4884], ["N", 0.8333, 0.5, 0.4884], ["N", 0.0, 0.8333, 0.4884], ["N", 1.0, 0.3333, 0.4884], ["Ga", 0.1667, 0.6667, 0.4454], ["Ga", 0.3333, 1.0, 0.4454], ["Ga", 0.1667, 0.1667, 0.4454], ["Ga", 0.3333, 0.5, 0.4454], ["Ga", 0.5, 0.8333, 0.4454], ["Ga", 0.5, 0.3333, 0.4454], ["Ga", 0.6667, 0.6667, 0.4454], ["Ga", 0.8333, 1.0, 0.4454], ["Ga", 0.6667, 0.1667, 0.4454], ["Ga", 0.8333, 0.5, 0.4454], ["Ga", 0.0, 0.8333, 0.4454], ["Ga", 1.0, 0.3333, 0.4454], ["N", 0.0, 0.5, 0.4313], ["N", 0.1667, 0.8333, 0.4313], ["N", 0.0, 0.0, 0.4313], ["N", 0.1667, 0.3333, 0.4313], ["N", 0.3333, 0.6667, 0.4313], ["N", 0.3333, 0.1667, 0.4313], ["N", 0.5, 0.5, 0.4313], ["N", 0.6667, 0.8333, 0.4313], ["N", 0.5, 0.0, 0.4313], ["N", 0.6667, 0.3333, 0.4313], ["N", 0.8333, 0.6667, 0.4313], ["N", 0.8333, 0.1667, 0.4313], ["Ga", 0.0, 0.5, 0.3883], ["Ga", 0.1667, 0.8333, 0.3883], ["Ga", 0.0, 0.0, 0.3883], ["Ga", 0.1667, 0.3333, 0.3883], ["Ga", 0.3333, 0.6667, 0.3883], ["Ga", 0.3333, 0.1667, 0.3883], ["Ga", 0.5, 0.5, 0.3883], ["Ga", 0.6667, 0.8333, 0.3883], ["Ga", 0.5, 0.0, 0.3883], ["Ga", 0.6667, 0.3333, 0.3883], ["Ga", 0.8333, 0.6667, 0.3883], ["Ga", 0.8333, 0.1667, 0.3883], ["N", 0.1667, 0.6667, 0.3742], ["N", 0.3333, 1.0, 0.3742], ["N", 0.1667, 0.1667, 0.3742], ["N", 0.3333, 0.5, 0.3742], ["N", 0.5, 0.8333, 0.3742], ["N", 0.5, 0.3333, 0.3742], ["N", 0.6667, 0.6667, 0.3742], ["N", 0.8333, 1.0, 0.3742], ["N", 0.6667, 0.1667, 0.3742], ["N", 0.8333, 0.5, 0.3742], ["N", 0.0, 0.8333, 0.3742], ["N", 1.0, 0.3333, 0.3742], ["H", 0.3333, 1.0, 0.3518], ["H", 0.1667, 0.1667, 0.3518], ["H", 0.3333, 0.5, 0.3518], ["H", 0.5, 0.8333, 0.3518], ["H", 0.6667, 0.6667, 0.3518], ["H", 0.6667, 0.1667, 0.3518], ["H", 0.8333, 0.5, 0.3518], ["H", 0.0, 0.8333, 0.3518], ["H", 1.0, 0.3333, 0.3518], ["Ga", 0.0012, 0.5052, 0.9983], ["Ga", 0.1639, 0.8363, 0.9981], ["Ga", 0.0042, 0.0057, 0.9997], ["Ga", 0.171, 0.3393, 0.0023], ["Ga", 0.3388, 0.6699, 0.9986], ["Ga", 0.3334, 0.1694, 0.0011], ["Ga", 0.5023, 0.5007, 0.0012], ["Ga", 0.674, 0.8386, 0.9996], ["Ga", 0.5017, 0.0037, 0.002], ["Ga", 0.6711, 0.3359, 0.9993], ["Ga", 0.8317, 0.6673, 0.0012], ["Ga", 0.8383, 0.1746, 0.9995], ["N", 0.1706, 0.6714, 0.012], ["N", 0.3318, 0.9991, 0.0141], ["N", 0.169, 0.1704, 0.0153], ["N", 0.3392, 0.5059, 0.015], ["N", 0.5058, 0.8376, 0.0136], ["N", 0.5036, 0.3349, 0.0143], ["N", 0.6662, 0.6703, 0.0143], ["N", 0.8366, 0.0064, 0.0136], ["N", 0.6702, 0.1695, 0.0142], ["N", 0.8351, 0.5018, 0.0147], ["N", 0.9994, 0.8362, 0.0142], ["N", 0.0029, 0.3409, 0.0143], ["Ga", 0.167, 0.6672, 0.0559], ["Ga", 0.3323, 0.9991, 0.057], ["Ga", 0.1667, 0.1668, 0.0575], ["Ga", 0.3343, 0.5011, 0.0575], ["Ga", 0.5008, 0.8334, 0.0568], ["Ga", 0.5008, 0.3334, 0.0571], ["Ga", 0.6666, 0.6674, 0.0572], ["Ga", 0.8339, 0.0011, 0.0567], ["Ga", 0.6678, 0.1676, 0.0571], ["Ga", 0.8337, 0.4998, 0.057], ["Ga", 0.0003, 0.834, 0.0569], ["Ga", 0.0, 0.3348, 0.057], ["N", 0.0, 0.5, 0.0711], ["N", 0.1667, 0.8333, 0.0711], ["N", 0.0, 0.0, 0.0711], ["N", 0.1667, 0.3333, 0.0711], ["N", 0.3333, 0.6667, 0.0711], ["N", 0.3333, 0.1667, 0.0711], ["N", 0.5, 0.5, 0.0711], ["N", 0.6667, 0.8333, 0.0711], ["N", 0.5, 0.0, 0.0711], ["N", 0.6667, 0.3333, 0.0711], ["N", 0.8333, 0.6667, 0.0711], ["N", 0.8333, 0.1667, 0.0711], ["Ga", 0.0, 0.5, 0.1141], ["Ga", 0.1667, 0.8333, 0.1141], ["Ga", 0.0, 0.0, 0.1141], ["Ga", 0.1667, 0.3333, 0.1141], ["Ga", 0.3333, 0.6667, 0.1141], ["Ga", 0.3333, 0.1667, 0.1141], ["Ga", 0.5, 0.5, 0.1141], ["Ga", 0.6667, 0.8333, 0.1141], ["Ga", 0.5, 0.0, 0.1141], ["Ga", 0.6667, 0.3333, 0.1141], ["Ga", 0.8333, 0.6667, 0.1141], ["Ga", 0.8333, 0.1667, 0.1141], ["N", 0.1667, 0.6667, 0.1282], ["N", 0.3333, 1.0, 0.1282], ["N", 0.1667, 0.1667, 0.1282], ["N", 0.3333, 0.5, 0.1282], ["N", 0.5, 0.8333, 0.1282], ["N", 0.5, 0.3333, 0.1282], ["N", 0.6667, 0.6667, 0.1282], ["N", 0.8333, 1.0, 0.1282], ["N", 0.6667, 0.1667, 0.1282], ["N", 0.8333, 0.5, 0.1282], ["N", 0.0, 0.8333, 0.1282], ["N", 1.0, 0.3333, 0.1282], ["Ga", 0.1667, 0.6667, 0.1712], ["Ga", 0.3333, 1.0, 0.1712], ["Ga", 0.1667, 0.1667, 0.1712], ["Ga", 0.3333, 0.5, 0.1712], ["Ga", 0.5, 0.8333, 0.1712], ["Ga", 0.5, 0.3333, 0.1712], ["Ga", 0.6667, 0.6667, 0.1712], ["Ga", 0.8333, 1.0, 0.1712], ["Ga", 0.6667, 0.1667, 0.1712], ["Ga", 0.8333, 0.5, 0.1712], ["Ga", 0.0, 0.8333, 0.1712], ["Ga", 1.0, 0.3333, 0.1712], ["N", 0.0, 0.5, 0.1853], ["N", 0.1667, 0.8333, 0.1853], ["N", 0.0, 0.0, 0.1853], ["N", 0.1667, 0.3333, 0.1853], ["N", 0.3333, 0.6667, 0.1853], ["N", 0.3333, 0.1667, 0.1853], ["N", 0.5, 0.5, 0.1853], ["N", 0.6667, 0.8333, 0.1853], ["N", 0.5, 0.0, 0.1853], ["N", 0.6667, 0.3333, 0.1853], ["N", 0.8333, 0.6667, 0.1853], ["N", 0.8333, 0.1667, 0.1853], ["Ga", 0.0, 0.5, 0.2283], ["Ga", 0.1667, 0.8333, 0.2283], ["Ga", 0.0, 0.0, 0.2283], ["Ga", 0.1667, 0.3333, 0.2283], ["Ga", 0.3333, 0.6667, 0.2283], ["Ga", 0.3333, 0.1667, 0.2283], ["Ga", 0.5, 0.5, 0.2283], ["Ga", 0.6667, 0.8333, 0.2283], ["Ga", 0.5, 0.0, 0.2283], ["Ga", 0.6667, 0.3333, 0.2283], ["Ga", 0.8333, 0.6667, 0.2283], ["Ga", 0.8333, 0.1667, 0.2283], ["N", 0.1667, 0.6667, 0.2424], ["N", 0.3333, 1.0, 0.2424], ["N", 0.1667, 0.1667, 0.2424], ["N", 0.3333, 0.5, 0.2424], ["N", 0.5, 0.8333, 0.2424], ["N", 0.5, 0.3333, 0.2424], ["N", 0.6667, 0.6667, 0.2424], ["N", 0.8333, 1.0, 0.2424], ["N", 0.6667, 0.1667, 0.2424], ["N", 0.8333, 0.5, 0.2424], ["N", 0.0, 0.8333, 0.2424], ["N", 1.0, 0.3333, 0.2424], ["H", 0.3333, 1.0, 0.2648], ["H", 0.1667, 0.1667, 0.2648], ["H", 0.3333, 0.5, 0.2648], ["H", 0.5, 0.8333, 0.2648], ["H", 0.6667, 0.6667, 0.2648], ["H", 0.6667, 0.1667, 0.2648], ["H", 0.8333, 0.5, 0.2648], ["H", 0.0, 0.8333, 0.2648], ["H", 1.0, 0.3333, 0.2648], ["O", 0.8119, 0.0744, 0.8165], ["O", 0.3381, 0.0188, 0.9145], ["O", 0.5552, 0.6111, 0.7579], ["Ti", 0.6351, 0.4117, 0.8141], ["N", 0.3136, 0.3229, 0.7019], ["O", 0.4044, 0.7253, 0.7694], ["O", 0.4379, 0.2185, 0.8334], ["O", 0.0095, 0.0021, 0.658], ["N", 0.5453, 0.9889, 0.7455], ["Ti", 0.9799, 0.0579, 0.8138], ["N", 0.1871, 0.3569, 0.9612], ["O", 0.9774, 0.5204, 0.9576], ["Al", 0.3253, 0.279, 0.8208], ["Ti", 0.8178, 0.9974, 0.6824], ["O", 0.6903, 0.8589, 0.9569], ["O", 0.8527, 0.8416, 0.7022], ["O", 0.0404, 0.7041, 0.7067], ["N", 0.7544, 0.247, 0.8997], ["Ti", 0.6903, 0.668, 0.6788], ["Ti", 0.1737, 0.3086, 0.8861], ["O", 0.0616, 0.8, 0.8064], ["Al", 0.995, 0.3126, 0.6771], ["N", 0.6692, 0.3192, 0.9571], ["O", 0.7036, 0.8883, 0.7613], ["O", 0.7633, 0.5852, 0.8107], ["O", 0.628, 0.3823, 0.7661], ["O", 0.7804, 0.7475, 0.8621], ["Ti", 0.4753, 0.1524, 0.9404], ["Ti", 0.4707, 0.8385, 0.6778], ["Ti", 0.5723, 0.1935, 0.7522], ["O", 0.6828, 0.253, 0.8162], ["N", 0.6392, 0.5153, 0.705], ["N", 0.0751, 0.9651, 0.7538], ["O", 0.3303, 0.8402, 0.7002], ["Ti", 0.4745, 0.3619, 0.6833], ["Ti", 0.1739, 0.0309, 0.9343], ["N", 0.8567, 0.873, 0.7984], ["Al", 0.2745, 0.4593, 0.7141], ["O", 0.1344, 0.4724, 0.6982], ["O", 0.4642, 0.1588, 0.7198], ["Al", 0.656, 0.5337, 0.7459], ["O", 0.004, 0.266, 0.8585], ["O", 0.42, 0.6384, 0.7118], ["Ti", 0.4845, 0.0788, 0.8226], ["O", 0.5056, 0.0025, 0.9602], ["Al", 0.8494, 0.9139, 0.9349], ["Ti", 0.8125, 0.4813, 0.6777], ["O", 0.8405, 0.5258, 0.9136], ["Ti", 0.4176, 0.9009, 0.7737], ["N", 0.651, 0.9142, 0.7065], ["Al", 0.6848, 0.9037, 0.8019], ["O", 0.6632, 0.8172, 0.6566], ["O", 0.9439, 0.8359, 0.9135], ["Ti", 0.6496, 0.4906, 0.9365], ["Ti", 0.137, 0.7275, 0.8404], ["O", 0.9613, 0.6734, 0.8566], ["Ti", 0.5173, 0.8514, 0.9432], ["O", 0.4413, 0.111, 0.7811], ["Ti", 0.8858, 0.8727, 0.7563], ["Ti", 0.0287, 0.8562, 0.683], ["N", 0.6791, 0.4275, 0.8579], ["Ti", 0.4544, 0.5934, 0.7931], ["O", 0.8466, 0.1576, 0.6562], ["O", 0.7625, 0.2136, 0.762], ["O", 0.3082, 0.4711, 0.9036], ["Al", 0.125, 0.4505, 0.774], ["O", 0.4717, 0.4366, 0.8071], ["O", 0.1888, 0.3743, 0.7486], ["Ti", 0.9576, 0.6802, 0.9399], ["Al", 0.1228, 0.4046, 0.8318], ["N", 0.1629, 0.1676, 0.9112], ["Al", 0.189, 0.1664, 0.6761], ["O", 0.6448, 0.5814, 0.906], ["O", 0.2434, 0.3378, 0.8465], ["N", 0.1773, 0.0083, 0.698], ["O", 0.4835, 0.8651, 0.9065], ["O", 0.1218, 0.8319, 0.9575], ["Ti", 0.5347, 0.7775, 0.7372], ["N", 0.8504, 0.0157, 0.9025], ["O", 0.2574, 0.4943, 0.8015], ["Ti", 0.1196, 0.1644, 0.7558], ["O", 0.8367, 0.4414, 0.7173], ["Ti", 0.8973, 0.7765, 0.8271], ["N", 0.9744, 0.4756, 0.6601], ["N", 0.8051, 0.6479, 0.96], ["N", 0.0031, 0.9728, 0.8458], ["O", 0.344, 0.2071, 0.6551], ["O", 0.5595, 0.9687, 0.8051], ["Ti", 0.7843, 0.5901, 0.8778], ["Al", 0.8131, 0.2231, 0.7999], ["Ti", 0.9538, 0.5939, 0.7382], ["O", 0.8379, 0.6685, 0.7514], ["O", 0.5206, 0.5157, 0.6571], ["N", 0.0088, 0.0261, 0.9582], ["O", 0.0656, 0.5594, 0.7611], ["Al", 0.8768, 0.1838, 0.8879], ["O", 0.1318, 0.5658, 0.84], ["Al", 0.9025, 0.9108, 0.88], ["O", 0.0242, 0.3105, 0.9106], ["Ti", 0.1901, 0.9626, 0.7849], ["O", 0.3104, 0.9151, 0.8144], ["N", 0.8268, 0.6514, 0.6591], ["Ti", 0.7709, 0.0716, 0.7389], ["Ti", 0.3429, 0.4994, 0.9423], ["O", 0.8719, 0.2154, 0.9588], ["O", 0.2385, 0.8117, 0.8717], ["N", 0.3294, 0.1481, 0.9597], ["Ti", 0.6124, 0.2599, 0.8786], ["O", 0.1248, 0.7883, 0.656], ["N", 0.9403, 0.0946, 0.7626], ["Ti", 0.1622, 0.6483, 0.678], ["O", 0.127, 0.2827, 0.6582], ["O", 0.4985, 0.4858, 0.9593], ["Al", 0.3883, 0.9312, 0.8883], ["O", 0.5309, 0.2962, 0.9103], ["Ti", 0.8306, 0.3444, 0.9364], ["Al", 0.3129, 0.9811, 0.7163], ["O", 0.263, 0.9028, 0.7533], ["N", 0.3187, 0.6821, 0.6571], ["O", 0.5179, 0.984, 0.6554], ["N", 0.906, 0.1531, 0.7075], ["N", 0.378, 0.6766, 0.9573], ["O", 0.9981, 0.337, 0.8009], ["N", 0.1846, 0.1481, 0.7958], ["Ti", 0.0423, 0.207, 0.9413], ["O", 0.5684, 0.7328, 0.8152], ["O", 0.5083, 0.0656, 0.8644], ["O", 0.66, 0.346, 0.6586]]}, "definitions": "The barrier for holes is the channel's valence edge less the insulator's, and that for electrons is the insulator's conduction edge less the channel's. By our own rule, the glass's valence edge passes over one filled level for every 20 anions, which in oxides usually puts it 0.2 to 0.7 eV under the highest, and with nitrogen can put it further. Its conduction edge passes over up to as many empty levels that are spread over fewer than ten atoms.", "run_times": ["r²SCAN and HSE06 on the channel's crystal (4 atoms): 11 s on 16 vCPUs (Intel Xeon).", "melt, quench and vibrations of the glass with PET-MAD, 6 runs (112 atoms): 1,492 to 2,085 s each on 4 vCPUs (AMD EPYC, Intel Xeon).", "r²SCAN relaxation of the glass in the DFT code, 6 runs (112 atoms): 224 to 932 s each on 16 vCPUs (Intel Xeon).", "levels of the glass in the DFT code, once with HSE06 and twice with dielectric-dependent PBE0, 6 runs (112 atoms): 419 to 773 s each on 16 vCPUs (Intel Xeon).", "melt and quench of the insulator on the channel with PET-MAD, 10 runs (296 atoms): 1,299 to 1,741 s each on 16 vCPUs (AMD EPYC).", "r²SCAN relaxation of the stack in the DFT code, 10 runs (386 atoms): 446 to 1,219 s each on 16 vCPUs (Intel Xeon)."]}